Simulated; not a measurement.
{"material": "amorphous Nb₅₉Ta₄₁ oxide", "family": "optical oxide films and glasses", "design": {"base": "Ta", "second": "Nb", "second_percent": 59, "third": null, "third_percent": 0, "fourth": null, "fourth_percent": 0}, "nominal_atomic_percent": {"Nb": 16.86, "O": 71.43, "Ta": 11.71}, "method": "One cell of this glass, which learned potentials quenched from the melt and DFT then relaxed. One cell's values scatter about the glass's. Springs kept the hot anions from pairing. So fast a quench leaves more disorder than a real glass has, and the composition may really crystallise or unmix. VASP then calculated the cells in r²SCAN+rVV10 at one k-point, without spin. A cell counts as relaxed if no force is over 0.15 eV/Å. A learned potential proposes how the ions follow a strain or a field, and directions in which it slides are pinned. That can leave one cell's modulus a fifth too high. The moduli are Voigt's averages, an upper bound. Neighbours are counted within 1.32 times the cation's usual distance to its three nearest anions, and their means are over the cations. The mean bond length averages each kind of bond's median. The formation energy is from the elements' crystals and molecules, whose runs had their own cutoff and k-meshes, with no correction. The electrons' responses are plain r²SCAN's. The spectrum is of independent electrons on a finer mesh, with the empty bands raised by HSE06's shift. Tauc's line is fitted where α is 30,000 to 200,000 per cm, and no gap is given where it ends well below the cells' lowest transitions. The index is at 633 nm, from ε∞ in a finite field, with that spectrum's dispersion.", "check_against_measurements": {"summary": "Against measurements on dense films and bulk glasses of oxides and oxynitrides, this method's mean error, and its root-mean-square error in a change, were: density 1% low and 5% (45 cases); Young's modulus 18% low and 21% (29 cases); index 1% high and 3% (34 cases); dielectric constant κ 3% low and 37% (76 cases); Tauc gap 13% low and 23% (31 cases, and 1 with no value). Over amorphous materials of all sorts, they were 1% high and 2% for 50 bond lengths, and 1% high and 13% for 53 coordination numbers. No formation energy or thermal conductivity was compared.", "properties": {"density": {"bar": "met", "least_change_taken_as_resolved": "12%"}, "Young's modulus": {"bar": "missed, with an error in a change of 21% (23% among films), against a bar of 11% and 64% for predicting no change", "least_change_taken_as_resolved": "26%"}, "refractive index": {"bar": "missed, with an error in a change of 4.1% among films, against a bar of 3.5% and 19% for predicting no change", "least_change_taken_as_resolved": "7%"}, "dielectric constant κ": {"bar": "missed, with an error in a change of 37% (45% among films), against a bar of 15% and 90% for predicting no change", "least_change_taken_as_resolved": "57%"}, "Tauc gap": {"bar": "missed, with an error in a change of 23%, against a bar of 9% and 39% for predicting no change", "least_change_taken_as_resolved": "26%"}, "mean bond length": {"bar": "missed, with an error in a change of 2.7% among films, against a bar of 2% and 22% for predicting no change", "least_change_taken_as_resolved": "4%"}, "mean coordination number": {"bar": "missed, with an error in a change of 13% (15% among films), against a bar of 10% and 69% for predicting no change", "least_change_taken_as_resolved": "17%"}}}, "atoms_in_the_cell": {"Nb": 17, "O": 70, "Ta": 11}, "density_g_per_cm3": 5.505, "youngs_modulus_gpa": 74.286, "mean_coordination": 5.429, "mean_bond_length_angstrom": 1.942, "formation_energy_ev_per_atom": -2.909, "static_dielectric_constant": 23.106, "refractive_index": 2.148, "tauc_gap_ev": 4.257, "bulk_modulus_gpa": 52.871, "shear_modulus_gpa": 29.343, "electronic_dielectric_constant": 4.389, "hse06_gap_between_levels_at_gamma_ev": 4.181, "failures": [], "structure_from_the_learned_potential": {"cubic_cell_side_angstrom": 11.259, "positions_angstrom": {"Nb": [[1.567, 4.517, 10.695], [4.24, 6.197, 8.763], [7.869, 1.596, 2.705], [9.0, 0.09, 6.19], [8.007, 2.643, 10.494], [0.29, 6.918, 8.643], [5.472, 0.684, 9.83], [1.69, 1.528, 2.77], [0.837, 8.227, 0.73], [0.743, 0.199, 5.922], [1.439, 3.739, 7.449], [5.244, 8.743, 5.262], [10.044, 5.196, 0.732], [3.165, 5.721, 4.403], [6.585, 8.272, 1.927], [2.551, 10.893, 11.127], [4.014, 5.824, 0.957]], "O": [[0.363, 4.084, 0.839], [7.74, 5.065, 5.162], [7.395, 0.879, 4.694], [2.023, 11.08, 7.169], [3.516, 9.224, 6.01], [6.903, 9.982, 1.279], [1.86, 0.671, 4.424], [4.927, 7.35, 1.558], [5.015, 5.133, 7.446], [9.254, 10.188, 10.837], [9.179, 7.186, 5.708], [10.398, 4.936, 4.603], [2.575, 4.519, 5.927], [0.122, 1.274, 1.771], [8.807, 4.463, 10.825], [1.509, 8.227, 7.744], [10.541, 0.019, 7.243], [9.656, 1.687, 10.692], [4.289, 7.132, 4.65], [7.875, 5.972, 7.733], [0.767, 2.994, 3.715], [5.67, 10.104, 10.168], [4.463, 1.797, 5.534], [7.903, 2.708, 1.212], [4.953, 5.994, 10.436], [2.266, 6.297, 0.26], [7.749, 0.893, 7.263], [3.267, 3.941, 0.021], [6.485, 7.819, 6.282], [0.827, 0.19, 10.666], [1.131, 3.302, 9.301], [5.292, 1.061, 8.057], [10.381, 7.495, 3.54], [4.201, 8.012, 8.35], [5.715, 10.45, 6.084], [2.451, 0.09, 1.713], [3.315, 10.55, 9.299], [5.727, 9.171, 3.556], [7.67, 7.297, 3.089], [8.56, 9.59, 6.215], [5.234, 4.427, 1.535], [3.203, 2.542, 2.261], [8.965, 0.356, 1.947], [7.363, 0.646, 10.143], [7.757, 3.331, 8.754], [9.006, 2.791, 3.629], [1.563, 6.734, 5.018], [0.458, 9.728, 5.167], [4.02, 1.082, 11.16], [2.493, 5.607, 8.927], [0.616, 2.444, 6.348], [9.164, 5.212, 2.322], [10.27, 0.951, 4.919], [7.674, 8.827, 8.816], [5.88, 1.68, 2.315], [0.414, 5.334, 7.434], [1.671, 8.183, 2.603], [11.249, 5.633, 10.056], [7.377, 7.845, 0.175], [2.944, 5.489, 2.611], [2.602, 9.116, 0.248], [11.211, 9.748, 1.195], [0.632, 8.138, 10.129], [3.216, 3.024, 7.715], [4.598, 4.451, 4.609], [6.337, 3.113, 6.465], [10.655, 6.973, 0.913], [9.978, 7.636, 8.171], [9.369, 3.332, 6.482], [5.929, 2.542, 10.742]], "Ta": [[10.399, 0.225, 0.446], [8.911, 6.148, 4.15], [2.905, 9.42, 7.782], [8.208, 7.824, 7.232], [4.38, 3.567, 6.278], [10.485, 3.094, 4.786], [4.768, 2.635, 1.162], [7.835, 4.216, 6.997], [6.082, 0.992, 6.169], [7.496, 9.56, 10.581], [0.692, 8.113, 4.151]]}}, "structure_relaxed_by_dft": {"cubic_cell_side_angstrom": 11.226, "positions_angstrom": {"Nb": [[1.551, 4.524, 10.68], [4.222, 6.204, 8.717], [7.847, 1.553, 2.684], [8.982, 0.091, 6.16], [7.976, 2.598, 10.434], [0.311, 6.927, 8.621], [5.385, 0.608, 9.79], [1.701, 1.546, 2.766], [0.847, 8.182, 0.762], [0.756, 0.236, 5.924], [1.413, 3.735, 7.441], [5.212, 8.719, 5.248], [9.986, 5.181, 0.696], [3.119, 5.702, 4.402], [6.565, 8.273, 1.926], [2.534, 10.846, 11.127], [4.006, 5.807, 0.979]], "O": [[0.338, 4.07, 0.841], [7.709, 5.04, 5.142], [7.379, 0.847, 4.671], [2.041, 11.097, 7.174], [3.47, 9.231, 5.957], [6.876, 9.995, 1.271], [1.867, 0.673, 4.419], [4.908, 7.331, 1.585], [5.02, 5.11, 7.435], [9.272, 10.141, 10.785], [9.169, 7.14, 5.693], [10.378, 4.924, 4.569], [2.558, 4.519, 5.937], [0.151, 1.301, 1.74], [8.723, 4.435, 10.786], [1.534, 8.255, 7.752], [10.51, 0.04, 7.234], [9.631, 1.67, 10.635], [4.258, 7.099, 4.662], [7.868, 5.948, 7.731], [0.793, 3.01, 3.7], [5.633, 10.0, 10.123], [4.443, 1.789, 5.511], [7.878, 2.651, 1.189], [4.893, 6.032, 10.405], [2.231, 6.277, 0.272], [7.736, 0.897, 7.238], [3.258, 3.924, 11.221], [6.459, 7.787, 6.27], [0.837, 0.193, 10.597], [1.094, 3.31, 9.278], [5.276, 1.048, 8.021], [10.346, 7.48, 3.524], [4.214, 8.013, 8.276], [5.703, 10.403, 6.097], [2.447, 0.066, 1.729], [3.381, 10.592, 9.285], [5.7, 9.179, 3.553], [7.643, 7.299, 3.1], [8.542, 9.553, 6.193], [5.242, 4.426, 1.517], [3.205, 2.544, 2.228], [8.986, 0.333, 1.938], [7.3, 0.57, 10.132], [7.766, 3.276, 8.699], [8.975, 2.761, 3.597], [1.532, 6.715, 5.047], [0.462, 9.722, 5.178], [3.999, 1.058, 11.161], [2.457, 5.639, 8.902], [0.616, 2.432, 6.313], [9.118, 5.186, 2.296], [10.254, 0.941, 4.881], [7.671, 8.788, 8.799], [5.85, 1.649, 2.307], [0.385, 5.316, 7.423], [1.695, 8.143, 2.628], [11.181, 5.619, 10.031], [7.375, 7.83, 0.21], [2.921, 5.452, 2.596], [2.617, 9.053, 0.22], [11.208, 9.729, 1.219], [0.605, 8.108, 10.127], [3.203, 3.032, 7.72], [4.563, 4.435, 4.585], [6.318, 3.091, 6.452], [10.622, 6.952, 0.941], [9.98, 7.645, 8.116], [9.356, 3.312, 6.448], [5.896, 2.496, 10.674]], "Ta": [[10.389, 0.22, 0.441], [8.89, 6.131, 4.112], [2.934, 9.449, 7.758], [8.18, 7.802, 7.199], [4.363, 3.559, 6.27], [10.45, 3.075, 4.755], [4.778, 2.621, 1.133], [7.815, 4.213, 6.949], [6.065, 0.984, 6.152], [7.491, 9.557, 10.553], [0.686, 8.104, 4.167]]}}, "run_times": ["melt and quench on the learned potential PET-MAD-S 1.6 (with VASP's single points, to correct its pressure), 6 runs (98 atoms): 3,402 to 9,031 s each on 4 vCPUs (AMD EPYC, Intel Xeon).", "r²SCAN+rVV10 relaxation in VASP, 6 runs (98 atoms): 606 to 1,140 s each on 16 vCPUs (AMD EPYC, Intel Xeon).", "r²SCAN response to a field in VASP, 4 runs (98 atoms): 2,530 to 7,591 s each on 16 vCPUs (AMD EPYC).", "r²SCAN+rVV10 force constants in VASP, 4 runs (98 atoms): 574 to 782 s each on 16 vCPUs (AMD EPYC, Intel Xeon).", "r²SCAN+rVV10 elastic constants in VASP, 6 runs (98 atoms): 989 to 1,496 s each on 16 vCPUs (AMD EPYC).", "HSE06 levels in VASP, 4 runs (98 atoms): 254 to 337 s each on 16 vCPUs (AMD EPYC).", "r²SCAN optical spectrum in VASP, 4 runs (98 atoms): 640 to 1,044 s each on 16 vCPUs (AMD EPYC).", "r²SCAN response to a field in VASP (again, by damped steps, as the Born charges had missed their sum rule) (98 atoms): 3,090 s on 16 vCPUs (Intel Xeon)."]}